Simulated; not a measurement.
{"formula": "Ag2HgGeTeSe3", "space_group": "Cm", "property": "phonon spectrum", "method": {"name": "harmonic phonons by finite displacements in r²SCAN+rVV10", "program": "The DFT code for the forces and phonopy 4.13 for the interpolation, with our own scripts for the force constants and sums", "known_error": "In our tests on crystals that r²SCAN makes metals without moments, the entropy at 298 K was typically 2% from the measured one and at worst 13% too low (13 crystals), the highest optical frequency at Γ, without any longitudinal shift, typically 4% and at worst 14% (14), and the zone's boundary wasn't tested."}, "notes": ["The force constants are from frozen waves at 6 distinct wavevectors, on a superlattice that is at least 11 Å across. The softest waves were calculated again with more k-points.", "The electrons are smeared by 0.15 eV, which weakens any anomaly that comes from the Fermi surface.", "The sums over the modes are given whether or not the crystal survives to each temperature, and leave out anharmonicity, thermal expansion and the electrons' part.", "The k-points can move a metal's low modes far: in our tests a denser mesh raised one by half in one metal, and made a large imaginary one real in another.", "An instability that the Fermi surface causes between the calculated wavevectors could be missed, as could a weak one to a uniform strain.", "The Debye temperature is that of a Debye spectrum with the same mean frequency, and can lie far from the usual one, which rests on the sound waves.", "A negative frequency is an imaginary one.", "Wavevectors q are in the reciprocal axes of the conventional cell.", "The values leave out spin–orbit coupling.", "The remaining notes are on the crystal's structure and ground state.", "r²SCAN+rVV10 puts Cu's and Ag's filled d levels too high, so such a compound's gap is typically 0.6 to 1.1 eV too narrow, and can close."], "caution": "Some of these results are doubtful; see the notes after them.", "values": {"has_imaginary_modes": null, "highest_frequency_cm-1": 276, "optical_frequencies_at_gamma_cm-1": [2, 24, 32, 39, 54, 56, 98, 98, 109, 131, 139, 144, 154, 155, 158, 171, 180, 184, 230, 242, 271], "frequencies_at_zone_boundary_cm-1": {"q = (0, 0, 1/2)": [2, 19, 22, 24, 25, 34, 50, 53, 80, 87, 106, 109, 129, 135, 146, 149, 160, 164, 170, 178, 182, 236, 246, 276], "q = (1/2, 1/2, 1/2)": [6, 24, 28, 30, 33, 46, 53, 57, 80, 93, 103, 104, 127, 133, 143, 146, 161, 167, 171, 178, 180, 230, 251, 271], "q = (1/2, 1/2, 0)": [10, 21, 27, 30, 35, 46, 53, 57, 76, 93, 101, 107, 130, 131, 140, 152, 160, 165, 172, 178, 182, 233, 254, 268], "q = (1, 0, 0)": [14, 21, 22, 27, 31, 36, 48, 48, 80, 96, 101, 111, 124, 133, 136, 159, 159, 164, 173, 176, 183, 236, 244, 276], "q = (1, 0, 1/2)": [15, 22, 24, 26, 30, 40, 43, 54, 84, 92, 104, 112, 125, 132, 144, 149, 151, 162, 171, 180, 188, 232, 249, 275]}, "dispersion_cm-1": {"(ζ, 0, 0)": {"ζ = 0": [0, 0, 0, 2, 24, 32, 39, 54, 56, 98, 98, 109, 131, 139, 144, 154, 155, 158, 171, 180, 184, 230, 242, 271], "ζ = 1/4*": [-6, 15, 18, 27, 29, 35, 44, 55, 55, 97, 98, 107, 131, 138, 146, 149, 153, 161, 174, 180, 181, 233, 244, 271], "ζ = 1/2*": [6, 21, 24, 27, 30, 45, 52, 54, 71, 94, 99, 104, 128, 137, 143, 148, 157, 164, 175, 175, 183, 238, 246, 272], "ζ = 3/4*": [12, 22, 25, 28, 29, 42, 50, 50, 79, 97, 97, 107, 125, 135, 138, 153, 160, 166, 172, 176, 183, 238, 245, 275], "ζ = 1": [14, 21, 22, 27, 31, 36, 48, 48, 80, 96, 101, 111, 124, 133, 136, 159, 159, 164, 173, 176, 183, 236, 244, 276]}, "(0, ζ, 0)": {"ζ = 0": [0, 0, 0, 2, 24, 32, 39, 54, 56, 98, 98, 109, 131, 139, 144, 154, 155, 158, 171, 180, 184, 230, 242, 271], "ζ = 1/4*": [6, 11, 18, 25, 30, 35, 38, 53, 59, 96, 99, 110, 129, 138, 145, 148, 159, 162, 171, 179, 184, 229, 246, 269], "ζ = 1/2*": [5, 20, 27, 28, 32, 40, 45, 56, 67, 92, 99, 111, 127, 136, 141, 150, 162, 167, 170, 180, 183, 229, 250, 269], "ζ = 3/4*": [13, 20, 23, 31, 32, 40, 46, 52, 76, 93, 101, 111, 125, 134, 138, 153, 163, 166, 171, 179, 183, 233, 247, 274], "ζ = 1": [14, 21, 22, 27, 31, 36, 48, 48, 80, 96, 101, 111, 124, 133, 136, 159, 159, 164, 173, 176, 183, 236, 244, 276]}, "(0, 0, ζ)": {"ζ = 0": [0, 0, 0, 2, 24, 32, 39, 54, 56, 98, 98, 109, 131, 139, 144, 154, 155, 158, 171, 180, 184, 230, 242, 271], "ζ = 1/8*": [-1, 9, 10, 16, 28, 30, 40, 53, 56, 97, 99, 109, 131, 138, 145, 153, 154, 160, 171, 180, 184, 230, 243, 271], "ζ = 1/4*": [10, 15, 17, 22, 25, 34, 48, 55, 55, 96, 103, 108, 130, 137, 146, 151, 155, 162, 170, 181, 182, 233, 244, 273], "ζ = 3/8*": [10, 17, 21, 24, 24, 34, 50, 54, 69, 93, 107, 107, 129, 135, 146, 150, 158, 163, 170, 179, 182, 235, 246, 275], "ζ = 1/2": [2, 19, 22, 24, 25, 34, 50, 53, 80, 87, 106, 109, 129, 135, 146, 149, 160, 164, 170, 178, 182, 236, 246, 276]}}, "density_of_states": {"bin_width_cm-1": 20, "percent_of_modes": [6, 16, 12, 3, 6, 7, 10, 10, 13, 5, 0, 4, 4, 4]}, "mean_frequency_cm-1": 117, "mean_frequency_by_element_cm-1": {"Ag": 75, "Hg": 53, "Ge": 187, "Te": 109, "Se": 145}, "debye_temperature_of_the_mean_frequency_K": 224, "widest_gap_cm-1": 41, "branch_groups": [{"branches": 12, "range_cm-1": [0, 113], "kinetic_energy_percent": {"Ag": 39, "Hg": 22, "Se": 21, "Te": 10}}, {"branches": 9, "range_cm-1": [124, 188], "kinetic_energy_percent": {"Se": 60, "Te": 19, "Ag": 15}}, {"branches": 2, "range_cm-1": [229, 255], "kinetic_energy_percent": {"Ge": 59, "Se": 36}}, {"branches": 1, "range_cm-1": [268, 276], "kinetic_energy_percent": {"Ge": 61, "Se": 38}}], "zero_point_energy_meV_per_atom": 21.7, "vibrational_free_energy_meV_per_atom": {"50 K": 19, "100 K": 9, "200 K": -23, "298 K": -67, "600 K": -245, "1000 K": -541}, "vibrational_entropy_J_per_K_mol_atoms": {"50 K": 12.2, "100 K": 23.2, "200 K": 38.0, "298 K": 47.4, "600 K": 64.6, "1000 K": 77.2}, "isochoric_heat_capacity_J_per_K_mol_atoms": {"50 K": 12.3, "100 K": 19.1, "200 K": 23.1, "298 K": 24.1, "600 K": 24.7, "1000 K": 24.9}, "isochoric_specific_heat_at_298_K_J_per_g_K": 0.225, "mean_on_site_force_constant_N_per_m": {"Ag": 54, "Hg": 57, "Ge": 179, "Te": 111, "Se": 116}, "rms_displacement_along_one_axis_at_298_K_Å": null, "rms_displacement_along_one_axis_at_0_K_Å": null, "rms_displacement_by_axis_at_298_K_Å": null}, "structure": {"cell": {"a": 8.58, "b": 8.348, "c": 7.34, "beta": 124.38}, "sites": [["Ag", "4b", 0, 0.2219, 0], ["Hg", "2a", 0.4382, 0, 0.4843], ["Ge", "2a", 0.9499, 0, 0.4815], ["Te", "2a", 0.3164, 0, 0.7618], ["Se", "2a", 0.8292, 0, 0.7017], ["Se", "4b", 0.3602, 0.2722, 0.2441]], "relaxed_in": "r²SCAN+rVV10", "starting_structure": "a calculated one from the Open Quantum Materials Database"}, "ground_state": {"method": "r²SCAN+rVV10", "program": "dft", "energy_above_hull_meV_per_atom": 30, "magnetic_order": "none"}, "notes_on_the_results": {"notes": ["No mode is imaginary at the wavevectors that were calculated. Between them the interpolation dips to 8i cm⁻¹ in a few modes, which is probably its own error. Calculated directly at q = (2/5, 0, −1/5), where it gave 7i, the lowest mode is 10 cm⁻¹.", "The mode of 2 cm⁻¹ at Γ is within the calculation's noise of zero, and so might be imaginary.", "The zone's boundary is listed only where a wave doubles the cell. The softest mode there has 69% of its kinetic energy on Ag, 16% on Te and 14% on Se. Ag moves furthest.", "The displacements are unsettled and may be far off, and the sums at 50 to 200 K are less sure than the rest, since they rest on the longest waves, which the interpolation makes too soft.", "It's calculated as a metal, without LO–TO splitting, so if the real crystal has a gap, the top of each band of modes may be too low.", "The dispersion's lines are in the reciprocal axes of the conventional cell, and run from Γ up to the wave that doubles the primitive cell. A point with * is interpolated, which is least sure for the lowest branches, and can make a real mode imaginary. Here the interpolation may well make the lowest modes too soft.", "The remaining notes are on the crystal's structure and ground state.", "The crystal's relaxation moved far from the starting structure."]}, "run_times": {"this_property": ["r²SCAN+rVV10 single point, 176 runs: from 26 s (8 atoms, 480 k-points) to 4.4 min (16 atoms, 480 k-points) on 16 vCPUs, summing to 4.7 h.", "phonopy, phonon spectrum and thermal properties from given force constants (8 atoms): 3 s on 4 vCPUs (AMD EPYC).", "phonopy, phonon density of states from given force constants (8 atoms): 2 s on 4 vCPUs (AMD EPYC).", "phonopy, phonon dispersion from given force constants (8 atoms): 2 s on 4 vCPUs (AMD EPYC).", "Together these used 76 vCPU-hours."]}}